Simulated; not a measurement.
{"material": "amorphous Co₆₉B₁₈Zr₁₃", "nominal_atomic_percent": {"B": 18.0, "Co": 69.0, "Zr": 13.0}, "how_its_cells_were_made": "The learned potential PET-OMat-S 1.0 cooled 4 melts of about 100 atoms (starting temperature 3000 to 3300 K) at 83 to 90 K/ps, with its pressure corrected to DFT's, to 45% of their starting temperature, and then to 300 K in a few ps. VASP, in r²SCAN at one k-point, with collinear spin from a ferromagnetic start, then relaxed each glass's atoms and volume at 0 K. So fast a quench leaves more disorder than a real glass has, and the composition may really crystallise or unmix.", "cell": "Number 2 of 4. One cell's values scatter about the glass's.", "atoms_in_the_cell": {"B": 18, "Co": 70, "Zr": 13}, "structure": {"method": "A learned potential's quench, relaxed in r²SCAN by VASP.", "cubic_cell_side_angstrom": 10.431, "positions_angstrom": {"B": [[6.58, 5.76, 9.38], [2.25, 1.26, 4.0], [6.16, 1.11, 2.77], [4.94, 7.64, 4.3], [6.03, 8.76, 8.64], [0.99, 8.82, 5.3], [10.38, 8.3, 0.97], [1.24, 9.69, 8.51], [9.65, 7.43, 8.86], [3.5, 0.6, 0.2], [2.11, 2.0, 8.55], [7.39, 3.92, 5.77], [6.46, 5.48, 6.24], [9.16, 1.33, 1.93], [3.78, 4.37, 6.88], [9.85, 4.76, 0.14], [0.5, 1.47, 1.26], [3.96, 10.2, 6.9]], "Co": [[4.51, 10.01, 1.92], [9.89, 9.79, 4.38], [5.62, 3.4, 2.63], [8.6, 5.81, 9.53], [4.59, 5.94, 5.58], [6.38, 3.75, 9.98], [1.08, 6.95, 6.1], [2.04, 4.73, 6.04], [8.65, 7.47, 1.25], [1.11, 0.48, 5.62], [9.2, 1.1, 10.3], [4.57, 5.8, 2.94], [1.43, 4.55, 0.18], [0.98, 2.95, 4.91], [3.98, 8.45, 8.48], [4.93, 5.12, 8.33], [4.9, 1.82, 1.07], [6.03, 7.02, 7.67], [10.22, 10.0, 1.75], [0.39, 2.78, 9.47], [5.51, 3.6, 6.32], [7.5, 7.81, 9.62], [9.43, 1.36, 5.56], [2.38, 5.65, 3.89], [5.43, 0.84, 5.73], [2.54, 4.01, 8.43], [2.28, 9.11, 6.82], [4.28, 1.54, 3.51], [2.39, 0.82, 1.89], [8.16, 8.63, 3.42], [7.88, 9.92, 8.73], [6.64, 2.31, 4.52], [7.43, 2.23, 1.5], [8.48, 5.62, 5.74], [5.83, 9.6, 3.83], [10.19, 8.96, 7.14], [6.77, 7.26, 5.17], [6.48, 4.97, 4.18], [3.66, 8.04, 2.76], [4.02, 3.87, 4.41], [9.44, 7.65, 5.27], [0.66, 2.52, 7.22], [10.31, 5.27, 2.15], [0.09, 5.28, 4.7], [3.13, 6.56, 7.3], [8.09, 0.66, 3.53], [8.35, 7.22, 7.38], [6.84, 1.34, 9.8], [3.06, 0.27, 8.64], [2.76, 6.28, 9.59], [2.47, 6.21, 1.56], [8.5, 6.3, 3.49], [10.01, 0.66, 7.99], [1.14, 0.56, 10.05], [7.41, 4.71, 7.8], [6.31, 7.35, 2.76], [1.27, 7.66, 8.48], [8.56, 3.35, 9.66], [2.94, 7.73, 4.95], [5.67, 0.08, 7.84], [0.32, 6.68, 0.05], [4.89, 8.54, 6.18], [1.75, 9.71, 3.49], [5.09, 9.99, 10.08], [3.55, 10.06, 4.8], [9.39, 3.6, 6.16], [9.88, 3.13, 1.3], [2.66, 2.4, 10.42], [0.28, 1.39, 3.31], [9.95, 9.16, 9.73]], "Zr": [[1.99, 3.35, 2.5], [0.11, 5.18, 7.99], [8.88, 3.42, 3.65], [0.6, 7.54, 3.12], [4.16, 4.47, 0.52], [7.62, 2.06, 7.45], [5.15, 7.4, 0.25], [2.27, 8.81, 0.43], [7.43, 5.13, 1.4], [3.12, 2.05, 6.21], [7.59, 9.62, 6.06], [7.39, 9.89, 1.17], [4.66, 2.37, 8.73]]}}, "density": {"method": "The volume that VASP's r²SCAN gave after the learned potential's quench.", "known_error": "Against 31 measured amorphous metals it was 3% high on average, and its root-mean-square error in a change was 9%.", "g_per_cm3": 8.05}}